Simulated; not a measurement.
{"formula": "Ni4Al", "space_group": "Imma", "property": "relaxed structure and formation energy", "method": {"name": "r²SCAN", "program": "dft", "known_error": "On magnetic metals in our tests, it missed measured formation enthalpies by 0.08 eV per atom and volumes by 2% on average. Its competing phases and elements may have used any of our builds. Put on one zero, their energies agreed within 0.13 meV per atom in nine of ten, but about one magnetic run in fifty ended in another state."}, "notes": ["A learned potential took the relaxation's first steps, and DFT finished it. No distortion of lower symmetry was looked for, except any that an order of spins or orbitals brings, so the crystal may be unstable against one.", "The hull is built from a list of measured and predicted phases of these elements, in the same method. Most of those were relaxed by a learned potential and then loosely by DFT, which in a few left the potential's cell as it was.", "In our tests the cohesive energies of 22 transition metals missed by 0.4 eV per atom on average, and a compound carries its elements' errors in proportion.", "The states at the Fermi level are averaged over about 0.1 eV.", "A label such as Ni1 counts that element's sites, in the structure's order.", "The formation energy is relative to ferromagnetic fcc Ni and fcc Al."], "caution": "Some of these results are doubtful; see the notes after them.", "values": {"formation_energy_eV_per_atom": -0.256, "energy_above_hull_meV_per_atom": 83, "cohesive_energy_eV_per_atom": 4.7, "band_gap_eV": 0.0, "states_at_fermi_level_per_eV_per_atom": 0.62, "unenhanced_sommerfeld_coefficient_mJ_per_K2_per_mol_of_atoms": 1.46, "density_g_per_cm3": 7.89, "volume_Å3_per_atom": 11.01, "magnetic_order": "ferromagnetic", "kind_of_order_is_decided_in_this_method": true, "net_moment_μB_per_formula_unit": 1.32, "dimensions_of_bonding": 3, "is_polar": false, "nearest_neighbours_Å": {"Ni–Ni": 2.27, "Ni–Al": 2.44}, "neighbours": {"Ni1": "8 Ni (2 at 2.35, 2 at 2.44 and 4 at 2.58 Å) and 4 Al at 2.58 Å [cuboctahedron]", "Ni2": "3 Al (2 at 2.44 and 1 at 2.50 Å) and 10 Ni (4 at 2.49, 4 at 2.58 and 2 at 2.64 Å)", "Ni3": "8 Ni at 2.27 to 2.64 Å and 3 Al (2 at 2.52 and 1 at 2.66 Å)", "Al": "13 Ni at 2.44 to 2.66 Å"}, "shortest_distances_of_other_pairs_Å": {"Al–Al": 3.49}, "lowest_mixture_of_other_formulas": [{"formula": "Ni3Al", "space_group": "Pm-3m", "share_of_atoms": 0.8, "formation_energy_eV_per_atom": -0.424, "structure_is_from": "the Materials Project"}, {"formula": "Ni", "share_of_atoms": 0.2}], "energy_above_that_mixture_meV_per_atom": 83}, "structure": {"cell": {"a": 3.79, "b": 4.883, "c": 11.9}, "sites": [["Ni", "4a", 0, 0, 0], ["Ni", "4e", 0, 0.25, 0.3948], ["Ni", "8h", 0, 0.0056, 0.1972], ["Al", "4e", 0, 0.25, 0.605]], "relaxed_in": "r²SCAN", "before_relaxation": {"source": "a calculated one from the Alexandria database", "space_group": "Imma", "cell": {"a": 3.839, "b": 4.92, "c": 12.036}, "sites": [["Ni", "4a", 0, 0, 0], ["Ni", "4e", 0, 0.25, 0.3945], ["Ni", "8h", 0, 0.0043, 0.1968], ["Al", "4e", 0, 0.25, 0.6049]]}}, "notes_on_the_results": {"notes": ["Another structure of this formula, one from Alexandria in space group I4/m, lies 34 meV per atom below the crystal. That structure has a formation energy of −0.290 eV per atom and 10.9 Å³ per atom, and is listed with 5 atoms in its primitive cell. On its own mesh of k-points, that structure's gap is zero in r²SCAN.", "DFT often gives a metal weak moments that the real one lacks, so this one's may not be real."]}, "run_times": {"relaxation_and_ground_state": ["The learned potential PET-OMat, first guess at the structure, which DFT may not use (10 atoms): 7 s on 4 vCPUs (Intel Xeon).", "r²SCAN single point, 6 runs (10 atoms): from 15 s (72 k-points, spin-polarised) to 38 s (320 k-points, spin-polarised, light settings) on 4 vCPUs (Intel Xeon), summing to 2.4 min.", "r²SCAN single point, 14 runs (spin-polarised): from 17 s (10 atoms, 320 k-points, light settings) to 38 s (20 atoms, 480 k-points) on 16 vCPUs (Intel Xeon), summing to 6.3 min.", "r²SCAN relaxation, 2 runs (spin-polarised): 16 s (10 atoms, 320 k-points, 5 steps) and 70 s (20 atoms, 480 k-points, 6 steps) on 16 vCPUs (Intel Xeon).", "r²SCAN single point (10 atoms, 320 k-points, spin-polarised, light settings): 2.4 min on 4 vCPUs (Intel Xeon).", "r²SCAN single point with band energies (10 atoms, 960 k-points, bands at 306 k-points, spin-polarised): 52 s on 16 vCPUs (Intel Xeon).", "Together these used 2.6 vCPU-hours."]}}